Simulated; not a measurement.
{"formula": "Pd2VO6", "space_group": "P4_2/mnm", "property": "Bader charges", "method": {"name": "r²SCAN, with Bader's analysis of the density", "program": "our DFT code", "known_error": "In our tests on over 100 crystals, our DFT code's and VASP's mean charges of an element differed by 0.01 e in the median, and by about 0.3 e at most, in perchlorates, where our DFT code's match a calculation with all the electrons."}, "notes": ["A Bader charge is not an oxidation state: in a salt it's usually smaller, and in an alloy it also counts how the atoms share the space.", "Our own script averages the atoms' charges, and gives any maximum of the density on a bond between two like atoms of a non-metal or metalloid to those atoms.", "The remaining notes are on the crystal's structure and ground state.", "r²SCAN can choose the wrong magnetic order, or give one to a crystal that really has none."], "caution": "The crystal's structure or ground state is in some doubt; see the notes after the results.", "structure": {"cell": {"a": 4.522, "c": 9.105}, "sites": [["Pd", "4e", 0, 0, 0.3327], ["V", "2a", 0, 0, 0], ["O", "4f", 0.2994, 0.2994, 0], ["O", "8j", 0.3108, 0.3108, 0.3409]], "relaxed_in": "r²SCAN", "starting_structure": "a calculated one from the Alexandria database"}, "values": {"mean_charges_e": {"Pd": 1.58, "V": 2.26, "O": -0.9}, "mean_basin_volumes_Å3": {"Pd": 10.8, "V": 6.7, "O": 10.8}}, "ground_state": {"method": "r²SCAN", "program": "our DFT code", "energy_above_hull_meV_per_atom": 48, "magnetic_order": "antiferromagnetic"}, "notes_on_the_results": {"notes": ["The remaining notes are on the crystal's structure and ground state.", "Without a U, the gap in r²SCAN of a compound with moments on an open d shell can be several times too narrow."]}, "run_times": {"this_property": ["Our DFT code, r²SCAN single point with Bader charges (36 atoms, 256 k-points, spin-polarised): 2.2 min on 16 vCPUs (AMD EPYC)."]}}